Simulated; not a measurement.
{"formula": "C9H14EuN3O10S3", "space_group": "P-1", "property": "electric field gradients and quadrupole couplings", "method": {"name": "r²SCAN+rVV10", "program": "dft", "known_error": "In our tests on 74 crystals, none a known magnet or with a U, 83 quadrupole couplings lay typically 10% from the measured ones, but small ones can be far off, and in four salts with nearly degenerate d orbitals Fe's Mössbauer splittings were mostly 1.6 to 3 times too large."}, "notes": ["The gradients are for atoms at rest. Vzz is the tensor's principal value of largest size. A coupling is the size of eQVzz/h, for the isotope's tabulated quadrupole moment Q (Stone, IAEA, INDC(NDS)-0833, 2021). A site's number counts its element's sites in the structure's order.", "Spin–orbit coupling is left out, which can move the gradients at and beside Eu. In our tests it moved some heavy elements' by next to nothing, and Bi's in Bi₂Se₃ by over half.", "The gradients are those of the magnetic state, whose order, uneven filling of the orbitals or slight distortion can give a site a gradient or an asymmetry that the structure's symmetry forbids. Where it makes a site's atoms differ, the largest is given. An NQR line leaves out the hyperfine field of that order, which would split it.", "Our tests had no ²H, and no ¹⁴N in a molecule. Where water or a CH₃, NH₃ or NH₄ group turns, a measured coupling is an average, and can be far smaller.", "The remaining notes are on the crystal's structure and ground state.", "r²SCAN puts Eu's filled 4f levels too high, which narrows the gap of a compound of divalent Eu or closes it, and its volume can be 5% too small. It also binds trivalent Eu too weakly, by about 0.6 eV for each Eu atom beyond its usual error, in our test against measurement.", "Beside the open 4f shell of trivalent Ce, Eu or Yb, the gap in r²SCAN+rVV10 usually opens at the 4f levels, and was 4 to 8 times too narrow in our tests on five oxides.", "r²SCAN+rVV10 can choose the wrong magnetic order, or give one to a crystal that really has none."], "caution": "Some of these results are doubtful; see the notes after them.", "structure": {"cell": {"a": 8.22, "b": 8.927, "c": 11.537, "alpha": 99.3, "beta": 101.22, "gamma": 94.54}, "sites": [["N", "2i", 0.1099, 0.0525, 0.3215], ["N", "2i", 0.1163, 0.8862, 0.5865], ["N", "2i", 0.1277, 0.131, 0.7061], ["H", "2i", -0.0062, 0.41, 0.7205], ["H", "2i", 0.0003, 0.8101, 0.9849], ["H", "2i", 0.0735, 0.2425, 0.1502], ["H", "2i", 0.0884, 0.5232, 0.155], ["H", "2i", 0.2164, 0.7418, 0.4923], ["H", "2i", 0.2114, 0.0775, 0.0973], ["H", "2i", 0.2033, 0.8447, 0.8775], ["H", "2i", 0.3611, 0.2136, 0.4334], ["H", "2i", 0.373, -0.0103, 0.1058], ["H", "2i", 0.3519, 0.3206, 0.6755], ["H", "2i", 0.3441, 0.6484, 0.5493], ["H", "2i", 0.3511, 0.963, 0.8694], ["H", "2i", 0.4057, 0.4072, 0.5014], ["H", "2i", 0.439, 0.7053, 0.3316], ["Eu", "2i", 0.4861, 0.3286, 0.0912], ["C", "2i", -0.0106, 0.393, 0.8114], ["C", "2i", 0.0243, 0.9146, 0.2799], ["C", "2i", 0.0322, 0.1482, 0.3871], ["C", "2i", 0.1642, 0.4272, 0.8902], ["C", "2i", 0.1929, 0.0245, 0.6398], ["C", "2i", 0.3281, 0.3283, 0.4254], ["C", "2i", 0.3704, 0.3625, 0.3104], ["C", "2i", 0.4522, 0.2508, 0.6997], ["C", "2i", 0.4925, 0.2671, 0.8344], ["O", "2i", 0.0003, 0.8397, 0.9074], ["O", "2i", 0.2152, 0.344, 0.9641], ["O", "2i", 0.2435, 0.5463, 0.874], ["O", "2i", 0.2622, 0.3642, 0.2179], ["O", "2i", 0.287, 0.6635, 0.4702], ["O", "2i", 0.329, 0.0852, 0.0934], ["O", "2i", 0.316, 0.8544, 0.8602], ["O", "2i", 0.466, 0.5983, 0.106], ["O", "2i", 0.4842, 0.1558, 0.8881], ["O", "2i", 0.4747, 0.6184, 0.6902], ["S", "2i", 0.1171, 0.3369, 0.4431], ["S", "2i", 0.1266, 0.7881, 0.1951], ["S", "2i", 0.3953, 0.059, 0.6187]], "relaxed_in": "r²SCAN+rVV10", "starting_structure": "a measured one from the Crystallography Open Database"}, "values": {"sites": {"N1": {"Vzz_1e21_V_per_m2": -7.89, "asymmetry": 0.28, "Vzz_axis": "at 56° to its shortest bond (to C)", "isotope": "14N", "quadrupole_coupling_size_MHz": 3.9, "highest_NQR_line_MHz": 3.19}, "N2": {"Vzz_1e21_V_per_m2": -7.16, "asymmetry": 0.36, "Vzz_axis": "at 57° to its shortest bond (to C)", "isotope": "14N", "quadrupole_coupling_size_MHz": 3.54, "highest_NQR_line_MHz": 2.97}, "N3": {"Vzz_1e21_V_per_m2": -7.98, "asymmetry": 0.26, "Vzz_axis": "at 57° to its shortest bond (to C)", "isotope": "14N", "quadrupole_coupling_size_MHz": 3.94, "highest_NQR_line_MHz": 3.21}, "H1": {"Vzz_1e21_V_per_m2": 2.71, "asymmetry": 0.06, "isotope": "2H", "quadrupole_coupling_size_MHz": 0.187, "highest_NQR_line_MHz": 0.143}, "H2": {"Vzz_1e21_V_per_m2": 3.96, "asymmetry": 0.09, "isotope": "2H", "quadrupole_coupling_size_MHz": 0.274, "highest_NQR_line_MHz": 0.211}, "H3": {"Vzz_1e21_V_per_m2": 3.42, "asymmetry": 0.11, "isotope": "2H", "quadrupole_coupling_size_MHz": 0.236, "highest_NQR_line_MHz": 0.184}, "H4": {"Vzz_1e21_V_per_m2": 2.63, "asymmetry": 0.08, "isotope": "2H", "quadrupole_coupling_size_MHz": 0.182, "highest_NQR_line_MHz": 0.14}, "H5": {"Vzz_1e21_V_per_m2": 3.62, "asymmetry": 0.11, "isotope": "2H", "quadrupole_coupling_size_MHz": 0.25, "highest_NQR_line_MHz": 0.195}, "H6": {"Vzz_1e21_V_per_m2": 3.71, "asymmetry": 0.14, "isotope": "2H", "quadrupole_coupling_size_MHz": 0.257, "highest_NQR_line_MHz": 0.201}, "H7": {"Vzz_1e21_V_per_m2": 3.23, "asymmetry": 0.12, "isotope": "2H", "quadrupole_coupling_size_MHz": 0.223, "highest_NQR_line_MHz": 0.174}, "H8": {"Vzz_1e21_V_per_m2": 2.64, "asymmetry": 0.07, "isotope": "2H", "quadrupole_coupling_size_MHz": 0.183, "highest_NQR_line_MHz": 0.14}, "H9": {"Vzz_1e21_V_per_m2": 3.73, "asymmetry": 0.14, "isotope": "2H", "quadrupole_coupling_size_MHz": 0.258, "highest_NQR_line_MHz": 0.203}, "H10": {"Vzz_1e21_V_per_m2": 2.68, "asymmetry": 0.07, "isotope": "2H", "quadrupole_coupling_size_MHz": 0.185, "highest_NQR_line_MHz": 0.142}, "H11": {"Vzz_1e21_V_per_m2": 3.61, "asymmetry": 0.13, "isotope": "2H", "quadrupole_coupling_size_MHz": 0.25, "highest_NQR_line_MHz": 0.195}, "H12": {"Vzz_1e21_V_per_m2": 3.82, "asymmetry": 0.12, "isotope": "2H", "quadrupole_coupling_size_MHz": 0.264, "highest_NQR_line_MHz": 0.206}, "H13": {"Vzz_1e21_V_per_m2": 2.76, "asymmetry": 0.07, "isotope": "2H", "quadrupole_coupling_size_MHz": 0.191, "highest_NQR_line_MHz": 0.147}, "H14": {"Vzz_1e21_V_per_m2": 2.5, "asymmetry": 0.05, "isotope": "2H", "quadrupole_coupling_size_MHz": 0.173, "highest_NQR_line_MHz": 0.132}, "Eu": {"Vzz_1e21_V_per_m2": null}, "C1": {"Vzz_1e21_V_per_m2": 2.95, "asymmetry": 0.26}, "C2": {"Vzz_1e21_V_per_m2": 2.59, "asymmetry": 0.2}, "C3": {"Vzz_1e21_V_per_m2": 2.68, "asymmetry": 0.04}, "C4": {"Vzz_1e21_V_per_m2": 3.85, "asymmetry": 0.32}, "C5": {"Vzz_1e21_V_per_m2": 2.63, "asymmetry": 0.08}, "C6": {"Vzz_1e21_V_per_m2": 2.65, "asymmetry": 0.35}, "C7": {"Vzz_1e21_V_per_m2": 4.04, "asymmetry": 0.33}, "C8": {"Vzz_1e21_V_per_m2": 2.71, "asymmetry": 0.44}, "C9": {"Vzz_1e21_V_per_m2": 4.14, "asymmetry": 0.41}, "O1": {"Vzz_1e21_V_per_m2": -12.7, "asymmetry": 0.91, "isotope": "17O", "quadrupole_coupling_size_MHz": 7.88, "highest_NQR_line_MHz": 2.11}, "O2": {"Vzz_1e21_V_per_m2": -12.1, "asymmetry": 0.63, "isotope": "17O", "quadrupole_coupling_size_MHz": 7.5, "highest_NQR_line_MHz": 2.11}, "O3": {"Vzz_1e21_V_per_m2": -11.2, "asymmetry": 0.8, "isotope": "17O", "quadrupole_coupling_size_MHz": 6.96, "highest_NQR_line_MHz": 1.9}, "O4": {"Vzz_1e21_V_per_m2": -11.3, "asymmetry": 0.61, "isotope": "17O", "quadrupole_coupling_size_MHz": 7.02, "highest_NQR_line_MHz": 1.98}, "O5": {"Vzz_1e21_V_per_m2": -13.5, "asymmetry": 0.8, "isotope": "17O", "quadrupole_coupling_size_MHz": 8.35, "highest_NQR_line_MHz": 2.28}, "O6": {"Vzz_1e21_V_per_m2": -14.7, "asymmetry": 0.72, "isotope": "17O", "quadrupole_coupling_size_MHz": 9.12, "highest_NQR_line_MHz": 2.53}, "O7": {"Vzz_1e21_V_per_m2": -13.9, "asymmetry": 0.76, "isotope": "17O", "quadrupole_coupling_size_MHz": 8.6, "highest_NQR_line_MHz": 2.37}, "O8": {"Vzz_1e21_V_per_m2": -10.3, "asymmetry": 0.97, "isotope": "17O", "quadrupole_coupling_size_MHz": 6.36, "highest_NQR_line_MHz": 1.69}, "O9": {"Vzz_1e21_V_per_m2": -12.2, "asymmetry": 0.57, "isotope": "17O", "quadrupole_coupling_size_MHz": 7.55, "highest_NQR_line_MHz": 2.14}, "O10": {"Vzz_1e21_V_per_m2": -10.0, "asymmetry": 0.84, "isotope": "17O", "quadrupole_coupling_size_MHz": 6.21, "highest_NQR_line_MHz": 1.69}, "S1": {"Vzz_1e21_V_per_m2": -20.6, "asymmetry": 0.93, "isotope": "33S", "quadrupole_coupling_size_MHz": 34.5, "highest_NQR_line_MHz": 19.6}, "S2": {"Vzz_1e21_V_per_m2": -20.4, "asymmetry": 0.91, "isotope": "33S", "quadrupole_coupling_size_MHz": 34.2, "highest_NQR_line_MHz": 19.3}, "S3": {"Vzz_1e21_V_per_m2": -20.7, "asymmetry": 0.93, "isotope": "33S", "quadrupole_coupling_size_MHz": 34.7, "highest_NQR_line_MHz": 19.7}}}, "ground_state": {"method": "r²SCAN+rVV10", "program": "dft", "energy_above_hull_meV_per_atom": 143, "magnetic_order": "ferromagnetic", "kind_of_order_is_decided_in_this_method": false}, "notes_on_the_results": {"notes": ["In 10²¹ V/m², Vzz comes out as +7.06 (asymmetry 0.80) at Eu. That isn't given as a value, since the f shell isn't half full, and this calculation can't be relied on for which of its orbitals are filled.", "By Löwdin's projections, N1's p orbital along the axis of Vzz holds 1.59 electrons, and the two across it 1.18 each on average; N2's p orbital along the axis of Vzz holds 1.57 electrons, and the two across it 1.20 each on average; N3's p orbital along the axis of Vzz holds 1.59 electrons, and the two across it 1.19 each on average. These counts move charge from anions to cations, so they compare only between sites with like neighbours, and to about 0.03 electron. In our tests such counts followed large changes of a gradient, but not always those of about 10%.", "Where the asymmetry is near 1, Vzz's sign and axis say little.", "The remaining notes are on the crystal's structure and ground state.", "Its Eu has a moment of about 6 μB, which marks it as trivalent, or nearly so. The real trivalent ion has no moment in its ground state, since its orbital moment, which is left out here, cancels its spin. r²SCAN+rVV10 also puts its one empty majority-spin 4f level at or just above the Fermi level, which closes any real gap or makes it far too narrow.", "The magnetic order is undecided, since the lowest states are too close to rank with confidence."]}, "run_times": {"this_property": ["r²SCAN+rVV10 single point with electric field gradients (80 atoms, 60 k-points, spin-polarised): 8.8 min on 16 vCPUs (AMD EPYC).", "r²SCAN+rVV10 single point (80 atoms, 60 k-points, spin-polarised): 10 min on 16 vCPUs (AMD EPYC).", "Together these used 5.0 vCPU-hours."]}}